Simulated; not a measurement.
{"formula": "Dy6CrSi2S14", "space_group": "P1", "property": "band gap", "method": {"name": "HSE06, without phonons or spin–orbit coupling", "program": "our DFT code", "known_error": "In our tests on 44 magnetic insulators of 3d metals, HSE06 missed the measured gap, mostly an edge of absorption, by 0.7 eV on average, and was usually too wide."}, "notes": ["Whether the gap is direct is judged in the zone of the magnetic cell, which is twice as large as the crystal's primitive cell and folds its bands.", "Real 4f levels can lie within the gap, and absorb light below it.", "HSE06 can open a false gap in a magnetic chalcogenide, pnictide or intermetallic compound of V, Cr, Fe, Co or Ni that is really a metal, or make a real gap far too wide: in one of our tests three times the measured one.", "The remaining notes are on the crystal's structure and ground state.", "Dy is calculated as trivalent, with its 4f electrons held in the core, so their moment and levels are left out. Its PAW file is pslibrary's, regenerated with an added f projector that was set by agreement with VASP.", "r²SCAN can choose the wrong magnetic order, or give one to a crystal that really has none."], "caution": "The crystal's structure or ground state is in some doubt; see the notes after the results.", "structure": {"cell": {"a": 5.67, "b": 9.745, "c": 9.84, "alpha": 60.59, "beta": 89.61, "gamma": 89.99}, "sites": [["Dy", "1a", 0, 0, 0], ["Dy", "1a", 0.0014, 0.5146, 0.9041], ["Dy", "1a", 0.4952, 0.7447, 0.546], ["Dy", "1a", 0.496, 0.6438, 0.1338], ["Dy", "1a", 0.4985, 0.2271, 0.6424], ["Dy", "1a", 0.9977, 0.1033, 0.4094], ["Cr", "1a", 0.7809, 0.8728, 0.7694], ["Si", "1a", 0.4149, 0.2038, 0.1046], ["Si", "1a", 0.9078, 0.5402, 0.4394], ["S", "1a", 0.0139, 0.1168, 0.6829], ["S", "1a", 0.0161, 0.7848, 0.616], ["S", "1a", 0.0319, 0.7082, 0.032], ["S", "1a", 0.2655, 0.3524, 0.1841], ["S", "1a", 0.2649, 0.9759, 0.2474], ["S", "1a", 0.2684, 0.2868, 0.8782], ["S", "1a", 0.2776, 0.5372, 0.443], ["S", "1a", 0.5298, 0.0356, 0.5125], ["S", "1a", 0.546, 0.962, 0.9243], ["S", "1a", 0.5469, 0.6301, 0.8644], ["S", "1a", 0.7591, 0.4573, 0.6659], ["S", "1a", 0.7603, 0.3936, 0.3573], ["S", "1a", 0.7597, 0.768, 0.2971], ["S", "1a", 0.7845, 0.2068, 0.1027]], "relaxed_in": "r²SCAN", "starting_structure": "a guess, made by putting other elements into another crystal's structure, and relaxing or resizing it with learned potentials"}, "values": {"band_gap_eV": 1.72, "gap_type": "indirect", "least_direct_gap_eV": 1.78}, "ground_state": {"method": "r²SCAN", "program": "our DFT code", "energy_above_hull_meV_per_atom": 0, "band_gap_eV": 0.58, "magnetic_order_without_4f_moments": "antiferromagnetic"}, "notes_on_the_results": {"notes": ["The remaining notes are on the crystal's structure and ground state.", "The crystal's relaxation began in space group P3 with 23 atoms in the primitive cell, and didn't keep that symmetry."]}, "run_times": {"this_property": ["Our DFT code, HSE06 single point with band energies (46 atoms, 8 k-points, bands at 7 k-points, spin-polarised): 28 min on 32 vCPUs (AMD EPYC)."]}}